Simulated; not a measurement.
{"material": "amorphous Hf₂Nd₂O₇ on Si", "family": "amorphous insulators on silicon, germanium and other cubic channels", "design": {"channel": "Si", "host": "Hf", "guest": "Nd", "share": 0.5, "nitrogen": 0}, "what": "one periodic stack of amorphous Hf₂Nd₂O₇ and Si(001), with two interfaces", "formula": "Hf20Nd20O86Si88", "method": "A stack is periodic, with two abrupt interfaces on Si(001), and has no native oxide, interlayer, hydrogen or fixed charge. The insulator has just enough extra anions to take the electrons of the faces' cut bonds. The insulator was melted and quenched between the faces by the learned potential PET-MAD, with every mass set to 25 u, under restraints that keep the channel whole, its back bonds free of anions, the anions apart and the film unpolarised. Then r²SCAN relaxed it for up to about eight steps at one k-point, with the channel's inner planes held, and lined up the two sides by the potentials at their atoms. The insulator's edges are medians over 6 cells of the glass alone, which PET-MAD quenched and r²SCAN relaxed. They are from PBE0 with 1/ε∞ of exact exchange, in one snapshot of PET-MAD's zero-point and 300 K vibrations. The channel's edges are HSE06's at r²SCAN's lattice, with the valence edge raised as spin–orbit coupling raises r²SCAN's. The code is our DFT code, but for the channel's lattice and spin–orbit shift and the glass's ε∞, which are VASP's.", "check_against_measurements": {"summary": "This method failed its check, against internal photoemission from one group on 12 channels and photoemission from seven groups on silicon. Between channels, a change in the insulator's conduction edge over the channel's valence edge was 0.68 eV off (root mean square), where 0.5 was allowed and predicting no change gives 0.70. A change of insulator was 0.69 eV off for electrons, against 0.64, and 0.87 for holes, against 0.92. Without silica, both were about twice as far off as predicting no change. Against internal photoemission, the conduction edges of insulators other than silica lay 0.5 eV too low on silicon, on average, and 0.5 eV too high on germanium. Barriers for holes were 0.7 eV too high on average, and Al₂O₃'s and HfO₂'s on silicon 0.9 to 2.3 eV too high. Nine of the alloy channels weren't compared, SiGe among them. The channel's gap, which the barrier for electrons subtracts, is unchecked, as are the density, the permittivity and the bonds.", "properties": {}}, "known_limit": "Where our DFT code holds a lanthanide's 4f shell in the core, it uses pslibrary's PAW files with an added f projector. That projector was set by agreement with VASP, so a repeat in VASP isn't wholly independent.", "caveats": ["The potential feels no long-range field, and it sets where the ions near the interface end up, and so the interface's dipole. Melting eight pairs again in r²SCAN moved their mean barriers by up to 0.7 eV, and the standard errors leave that out.", "A stack has a gap if r²SCAN gives it over 0.3 eV at its one k-point. The others are averaged in, and the mean is unsound if they are the majority.", "The learned potential treated Nd as La. DFT has Nd with its 4f shell in the core, so the edges leave out any 4f levels.", "By our own rule, a cell is partly crystallised if its cations' strongest Bragg peak is over half a perfect crystal's. Glassy ones have 0.15 to 0.4 of it, and some lie between.", "The hybrid's gaps of these glasses can miss those of real films by about 2 eV either way. Silica's is 9.9 eV against a measured 8.9 (Afanas'ev and Stesmans, 2000)."], "against_photoemission": "This very pair wasn't compared. In the check's Al₂Hf₂O₇ on Si, the insulator's conduction edge over the channel's valence edge is 0.76 eV below one group's measured value, and the barrier for holes is 1.77 eV above one group's measured value. In the check's HfO₂ on Si, the insulator's conduction edge over the channel's valence edge is 0.65 eV below the median of 3 series of measurements (whose values span 0.1 eV), and the barrier for holes is 1.12 eV above the median of 6 series of measurements (whose values span 0.6 eV). In the check's Hf₀.₇Si₀.₃O₂ on Si, the insulator's conduction edge over the channel's valence edge is 0.37 eV below the median of 2 series of measurements (whose values span 0.5 eV), and the barrier for holes is 1.20 eV above the median of 2 series of measurements (whose values span 0.6 eV). In the check's Hf₀.₉Si₀.₁O₂ on Si, the insulator's conduction edge over the channel's valence edge is 0.25 eV below one group's measured value, and the barrier for holes is 0.63 eV above one group's measured value. This design may miss by another amount.", "this_stack": {"electron_barrier_ev": 1.664, "hole_barrier_ev": 2.867, "r2scan_gap_at_one_k_point_ev": 1.175}, "mean_of_all_stacks": {"electron_barrier_ev": 1.567, "hole_barrier_ev": 2.965, "percent_with_a_gap": 100.0}, "partly_crystallised": false, "strongest_bragg_peak_of_the_cations": 0.258, "mean_atom_of_the_channel_faces": {"bonds_to_insulator_anions": 2.0, "bonds_to_insulator_cations": 0.0, "bonds_along_the_face": 0.0, "share_with_under_four_bonds": 0.0}, "largest_force_left_ev_angstrom": 0.18, "quench_ps": 13.8, "structure_from_learned_potential": {"lattice_angstrom": [[10.88, 0.0, 0.0], [0.0, 10.88, 0.0], [0.0, 0.0, 32.09]], "sites_fractional": [["Si", 0.9764, 0.9697, 0.4257], ["Si", 0.2742, 0.2584, 0.4278], ["Si", 0.9946, 0.4749, 0.4225], ["Si", 0.2766, 0.7833, 0.4207], ["Si", 0.4935, 0.9836, 0.4217], ["Si", 0.7811, 0.2656, 0.4294], ["Si", 0.4702, 0.4783, 0.4295], ["Si", 0.7718, 0.765, 0.4139], ["Si", 0.1332, 0.3634, 0.3822], ["Si", 0.3838, 0.129, 0.382], ["Si", 0.1256, 0.8797, 0.3806], ["Si", 0.3763, 0.6237, 0.3837], ["Si", 0.6267, 0.374, 0.3887], ["Si", 0.8778, 0.1233, 0.3839], ["Si", 0.6248, 0.8739, 0.377], ["Si", 0.8896, 0.6208, 0.3795], ["Si", 0.0014, 0.2467, 0.3397], ["Si", 0.2524, 0.0069, 0.3394], ["Si", 0.006, 0.7514, 0.3378], ["Si", 0.249, 0.5004, 0.3402], ["Si", 0.507, 0.2544, 0.3405], ["Si", 0.7515, 0.0047, 0.3387], ["Si", 0.498, 0.7451, 0.3383], ["Si", 0.7484, 0.4986, 0.3414], ["Si", 0.125, 0.125, 0.2967], ["Si", 0.375, 0.375, 0.2967], ["Si", 0.125, 0.625, 0.2967], ["Si", 0.375, 0.875, 0.2967], ["Si", 0.625, 0.125, 0.2967], ["Si", 0.875, 0.375, 0.2967], ["Si", 0.625, 0.625, 0.2967], ["Si", 0.875, 0.875, 0.2967], ["Si", 0.0, 0.0, 0.2543], ["Si", 0.25, 0.25, 0.2543], ["Si", 0.0, 0.5, 0.2543], ["Si", 0.25, 0.75, 0.2543], ["Si", 0.5, 0.0, 0.2543], ["Si", 0.75, 0.25, 0.2543], ["Si", 0.5, 0.5, 0.2543], ["Si", 0.75, 0.75, 0.2543], ["Si", 0.125, 0.375, 0.2119], ["Si", 0.375, 0.125, 0.2119], ["Si", 0.125, 0.875, 0.2119], ["Si", 0.375, 0.625, 0.2119], ["Si", 0.625, 0.375, 0.2119], ["Si", 0.875, 0.125, 0.2119], ["Si", 0.625, 0.875, 0.2119], ["Si", 0.875, 0.625, 0.2119], ["Si", 0.0, 0.25, 0.1695], ["Si", 0.25, 0.0, 0.1695], ["Si", 0.0, 0.75, 0.1695], ["Si", 0.25, 0.5, 0.1695], ["Si", 0.5, 0.25, 0.1695], ["Si", 0.75, 0.0, 0.1695], ["Si", 0.5, 0.75, 0.1695], ["Si", 0.75, 0.5, 0.1695], ["Si", 0.125, 0.125, 0.1271], ["Si", 0.375, 0.375, 0.1271], ["Si", 0.125, 0.625, 0.1271], ["Si", 0.375, 0.875, 0.1271], ["Si", 0.625, 0.125, 0.1271], ["Si", 0.875, 0.375, 0.1271], ["Si", 0.625, 0.625, 0.1271], ["Si", 0.875, 0.875, 0.1271], ["Si", 0.9995, 0.9998, 0.0823], ["Si", 0.2496, 0.2509, 0.0828], ["Si", 0.0025, 0.5009, 0.0865], ["Si", 0.2527, 0.7459, 0.0852], ["Si", 0.495, 0.0039, 0.0847], ["Si", 0.7541, 0.2426, 0.0853], ["Si", 0.4981, 0.4989, 0.083], ["Si", 0.7469, 0.7537, 0.0844], ["Si", 0.1246, 0.3821, 0.0418], ["Si", 0.3735, 0.1262, 0.0391], ["Si", 0.1311, 0.8706, 0.043], ["Si", 0.3659, 0.6191, 0.0391], ["Si", 0.6249, 0.3633, 0.0448], ["Si", 0.8702, 0.1199, 0.0376], ["Si", 0.6158, 0.877, 0.0424], ["Si", 0.8807, 0.6287, 0.0458], ["Si", 0.9767, 0.2792, 0.0024], ["Si", 0.2664, 0.9777, 0.9984], ["Si", 0.0172, 0.7355, 0.0012], ["Si", 0.2208, 0.5199, 0.9928], ["Si", 0.5184, 0.2336, 0.9973], ["Si", 0.7156, 0.0149, 0.9964], ["Si", 0.4726, 0.7662, 0.0007], ["Si", 0.7713, 0.479, 0.0104], ["Nd", 0.9598, 0.5193, 0.7407], ["O", 0.7745, 0.8471, 0.6153], ["Nd", 0.6993, 0.4275, 0.8254], ["O", 0.1508, 0.8023, 0.5439], ["O", 0.01, 0.5565, 0.554], ["O", 0.5909, 0.6085, 0.5647], ["Nd", 0.5716, 0.1777, 0.5863], ["Nd", 0.5952, 0.2187, 0.7025], ["O", 0.386, 0.2889, 0.728], ["O", 0.7401, 0.9393, 0.9537], ["O", 0.4631, 0.3057, 0.9581], ["O", 0.895, 0.0299, 0.5562], ["O", 0.7222, 0.7797, 0.5312], ["O", 0.2647, 0.5124, 0.5731], ["O", 0.6602, 0.3952, 0.736], ["Hf", 0.9585, 0.684, 0.8328], ["O", 0.2759, 0.9756, 0.7906], ["O", 0.2148, 0.7593, 0.4654], ["Nd", 0.9435, 0.8042, 0.5663], ["O", 0.4449, 0.0465, 0.8774], ["O", 0.9548, 0.021, 0.9072], ["Nd", 0.4139, 0.5566, 0.6196], ["O", 0.747, 0.6303, 0.7183], ["O", 0.9768, 0.6974, 0.8967], ["O", 0.5288, 0.7154, 0.9573], ["O", 0.4713, 0.0427, 0.7209], ["O", 0.5542, 0.7421, 0.7554], ["Hf", 0.6489, 0.6195, 0.5032], ["Nd", 0.0956, 0.4793, 0.6204], ["Nd", 0.9738, 0.4624, 0.9119], ["O", 0.9774, 0.3298, 0.7809], ["Hf", 0.5702, 0.5576, 0.7397], ["O", 0.2599, 0.4649, 0.9479], ["O", 0.5599, 0.0254, 0.4641], ["Nd", 0.8965, 0.0862, 0.8374], ["Nd", 0.4519, 0.8439, 0.6979], ["O", 0.0531, 0.5071, 0.4678], ["O", 0.0186, 0.0004, 0.4728], ["Nd", 0.1958, 0.603, 0.5152], ["O", 0.7878, 0.1029, 0.7175], ["O", 0.7342, 0.2177, 0.8194], ["O", 0.6022, 0.9799, 0.5602], ["Hf", 0.2719, 0.4222, 0.7141], ["Nd", 0.0016, 0.1808, 0.7279], ["O", 0.42, 0.7813, 0.579], ["O", 0.5305, 0.2995, 0.8713], ["O", 0.1128, 0.6279, 0.98], ["O", 0.9853, 0.7332, 0.7695], ["O", 0.2204, 0.2152, 0.7996], ["O", 0.2788, 0.4033, 0.6516], ["O", 0.1455, 0.7539, 0.8305], ["Hf", 0.1266, 0.3677, 0.8189], ["O", 0.9096, 0.8373, 0.6873], ["O", 0.4606, 0.1702, 0.6408], ["O", 0.3642, 0.3756, 0.4417], ["O", 0.3666, 0.7752, 0.8813], ["Nd", 0.3581, 0.6175, 0.8315], ["O", 0.9612, 0.8158, 0.9637], ["Hf", 0.7627, 0.715, 0.6629], ["O", 0.0019, 0.0062, 0.7766], ["Nd", 0.7579, 0.8061, 0.764], ["Nd", 0.7411, 0.001, 0.4995], ["O", 0.1982, 0.0173, 0.9551], ["O", 0.0672, 0.8595, 0.6196], ["O", 0.2327, 0.6923, 0.6393], ["O", 0.73, 0.121, 0.6305], ["O", 0.1962, 0.8168, 0.7252], ["Hf", 0.5841, 0.1439, 0.8462], ["O", 0.2681, 0.2176, 0.8928], ["O", 0.7044, 0.7504, 0.8976], ["O", 0.7052, 0.6928, 0.4513], ["O", 0.6138, 0.122, 0.9823], ["O", 0.5743, 0.3951, 0.6124], ["O", 0.7044, 0.5484, 0.9731], ["O", 0.679, 0.8762, 0.6952], ["O", 0.0294, 0.2595, 0.8697], ["O", 0.2601, 0.0224, 0.5696], ["O", 0.0148, 0.6142, 0.6774], ["O", 0.373, 0.8747, 0.9818], ["O", 0.3763, 0.8929, 0.4358], ["Hf", 0.9004, 0.1631, 0.5976], ["O", 0.4141, 0.552, 0.7064], ["Hf", 0.2563, 0.8506, 0.5966], ["O", 0.7849, 0.2999, 0.5733], ["O", 0.7665, 0.209, 0.4761], ["Hf", 0.6064, 0.8072, 0.5823], ["Hf", 0.8604, 0.8571, 0.9104], ["O", 0.5044, 0.5414, 0.4744], ["Nd", 0.1799, 0.8174, 0.9039], ["O", 0.2266, 0.1831, 0.4677], ["Hf", 0.3333, 0.121, 0.7511], ["Hf", 0.3017, 0.096, 0.8428], ["Nd", 0.2179, 0.9837, 0.4986], ["Hf", 0.3832, 0.3719, 0.9048], ["O", 0.7595, 0.4906, 0.5213], ["O", 0.8863, 0.8564, 0.844], ["O", 0.2678, 0.4436, 0.8574], ["O", 0.8763, 0.3882, 0.9874], ["Nd", 0.5413, 0.8962, 0.9113], ["O", 0.7718, 0.4884, 0.8921], ["O", 0.0382, 0.2542, 0.9568], ["O", 0.6958, 0.0092, 0.8684], ["O", 0.4874, 0.5306, 0.8913], ["O", 0.4567, 0.1384, 0.802], ["O", 0.0322, 0.2852, 0.5843], ["Nd", 0.2544, 0.1373, 0.6388], ["Hf", 0.105, 0.1372, 0.9136], ["Hf", 0.7135, 0.4723, 0.5857], ["O", 0.523, 0.5214, 0.7976], ["O", 0.966, 0.0978, 0.652], ["Hf", 0.0949, 0.7751, 0.6747], ["O", 0.5825, 0.7174, 0.6428], ["O", 0.1971, 0.1169, 0.7094], ["Nd", 0.9424, 0.3771, 0.5179], ["O", 0.8575, 0.8742, 0.4366], ["O", 0.8842, 0.3772, 0.4385], ["O", 0.1621, 0.0048, 0.8683], ["O", 0.8099, 0.5746, 0.6238], ["O", 0.0146, 0.5065, 0.8434], ["Hf", 0.1228, 0.8688, 0.7793], ["O", 0.1924, 0.4815, 0.771], ["Hf", 0.6373, 0.5944, 0.9195], ["O", 0.3074, 0.9366, 0.6498], ["O", 0.0856, 0.3776, 0.7011], ["O", 0.8037, 0.6143, 0.8039], ["Hf", 0.8084, 0.9925, 0.6697]]}, "structure_after_r2scan": {"lattice_angstrom": [[10.88, 0.0, 0.0], [0.0, 10.88, 0.0], [0.0, 0.0, 32.09]], "sites_fractional": [["Si", 0.9717, 0.9771, 0.4258], ["Si", 0.278, 0.2541, 0.4278], ["Si", 0.9954, 0.4771, 0.4241], ["Si", 0.2768, 0.791, 0.4234], ["Si", 0.4993, 0.9842, 0.4209], ["Si", 0.7796, 0.2701, 0.431], ["Si", 0.4663, 0.4802, 0.429], ["Si", 0.772, 0.7675, 0.4152], ["Si", 0.1329, 0.3632, 0.3839], ["Si", 0.3872, 0.1285, 0.3815], ["Si", 0.125, 0.883, 0.3821], ["Si", 0.3709, 0.6266, 0.3848], ["Si", 0.6261, 0.3777, 0.3895], ["Si", 0.874, 0.1277, 0.3841], ["Si", 0.6255, 0.8712, 0.3764], ["Si", 0.8911, 0.6232, 0.381], ["Si", 0.0014, 0.2484, 0.3399], ["Si", 0.253, 0.0071, 0.3396], ["Si", 0.0071, 0.7529, 0.3384], ["Si", 0.2477, 0.4998, 0.3406], ["Si", 0.5083, 0.2561, 0.3402], ["Si", 0.7514, 0.0043, 0.3386], ["Si", 0.4964, 0.7439, 0.3384], ["Si", 0.7501, 0.5003, 0.3418], ["Si", 0.125, 0.125, 0.2967], ["Si", 0.375, 0.375, 0.2967], ["Si", 0.125, 0.625, 0.2967], ["Si", 0.375, 0.875, 0.2967], ["Si", 0.625, 0.125, 0.2967], ["Si", 0.875, 0.375, 0.2967], ["Si", 0.625, 0.625, 0.2967], ["Si", 0.875, 0.875, 0.2967], ["Si", 0.0, 0.0, 0.2543], ["Si", 0.25, 0.25, 0.2543], ["Si", 0.0, 0.5, 0.2543], ["Si", 0.25, 0.75, 0.2543], ["Si", 0.5, 0.0, 0.2543], ["Si", 0.75, 0.25, 0.2543], ["Si", 0.5, 0.5, 0.2543], ["Si", 0.75, 0.75, 0.2543], ["Si", 0.125, 0.375, 0.2119], ["Si", 0.375, 0.125, 0.2119], ["Si", 0.125, 0.875, 0.2119], ["Si", 0.375, 0.625, 0.2119], ["Si", 0.625, 0.375, 0.2119], ["Si", 0.875, 0.125, 0.2119], ["Si", 0.625, 0.875, 0.2119], ["Si", 0.875, 0.625, 0.2119], ["Si", 0.0, 0.25, 0.1695], ["Si", 0.25, 0.0, 0.1695], ["Si", 0.0, 0.75, 0.1695], ["Si", 0.25, 0.5, 0.1695], ["Si", 0.5, 0.25, 0.1695], ["Si", 0.75, 0.0, 0.1695], ["Si", 0.5, 0.75, 0.1695], ["Si", 0.75, 0.5, 0.1695], ["Si", 0.125, 0.125, 0.1271], ["Si", 0.375, 0.375, 0.1271], ["Si", 0.125, 0.625, 0.1271], ["Si", 0.375, 0.875, 0.1271], ["Si", 0.625, 0.125, 0.1271], ["Si", 0.875, 0.375, 0.1271], ["Si", 0.625, 0.625, 0.1271], ["Si", 0.875, 0.875, 0.1271], ["Si", 0.9996, 0.9989, 0.0822], ["Si", 0.25, 0.2506, 0.0828], ["Si", 0.001, 0.5021, 0.0859], ["Si", 0.25, 0.7474, 0.0852], ["Si", 0.4938, 0.0036, 0.0847], ["Si", 0.7512, 0.2459, 0.0838], ["Si", 0.4976, 0.4989, 0.0826], ["Si", 0.7479, 0.7526, 0.0848], ["Si", 0.1235, 0.3801, 0.0418], ["Si", 0.3707, 0.1243, 0.0383], ["Si", 0.1286, 0.8688, 0.0414], ["Si", 0.3601, 0.6169, 0.0398], ["Si", 0.624, 0.3693, 0.0412], ["Si", 0.8672, 0.1161, 0.0375], ["Si", 0.615, 0.8736, 0.0438], ["Si", 0.8795, 0.6309, 0.0442], ["Si", 0.9777, 0.2728, 0.0032], ["Si", 0.2666, 0.9725, 0.9966], ["Si", 0.0141, 0.7369, 0.998], ["Si", 0.2149, 0.519, 0.9927], ["Si", 0.5172, 0.2298, 0.997], ["Si", 0.7103, 0.0084, 0.9968], ["Si", 0.4733, 0.7608, 0.0032], ["Si", 0.7764, 0.4825, 0.0064], ["Nd", 0.9536, 0.5154, 0.7402], ["O", 0.7549, 0.872, 0.6168], ["Nd", 0.6832, 0.4157, 0.818], ["O", 0.1263, 0.8126, 0.5465], ["O", 0.993, 0.5758, 0.5565], ["O", 0.5756, 0.6266, 0.566], ["Nd", 0.5793, 0.2026, 0.5888], ["Nd", 0.5909, 0.2218, 0.7028], ["O", 0.3794, 0.2983, 0.7292], ["O", 0.7292, 0.9264, 0.9548], ["O", 0.4619, 0.2977, 0.9568], ["O", 0.8825, 0.0516, 0.5585], ["O", 0.7074, 0.7993, 0.5325], ["O", 0.2573, 0.5304, 0.5728], ["O", 0.647, 0.399, 0.7408], ["Hf", 0.95, 0.6785, 0.83], ["O", 0.2737, 0.9762, 0.7903], ["O", 0.2176, 0.7751, 0.4694], ["Nd", 0.9247, 0.7891, 0.573], ["O", 0.4403, 0.0404, 0.8799], ["O", 0.9502, 0.0084, 0.9025], ["Nd", 0.4042, 0.5743, 0.6207], ["O", 0.7334, 0.6284, 0.7141], ["O", 0.9439, 0.6989, 0.8932], ["O", 0.5343, 0.7013, 0.9615], ["O", 0.4684, 0.0549, 0.7219], ["O", 0.5535, 0.7481, 0.7548], ["Hf", 0.6331, 0.6353, 0.5041], ["Nd", 0.0969, 0.4839, 0.6193], ["Nd", 0.9365, 0.4637, 0.9105], ["O", 0.9689, 0.3258, 0.7802], ["Hf", 0.5573, 0.566, 0.7409], ["O", 0.2603, 0.4581, 0.9496], ["O", 0.5752, 0.0257, 0.4612], ["Nd", 0.8922, 0.0832, 0.835], ["Nd", 0.4459, 0.8567, 0.7009], ["O", 0.0494, 0.5104, 0.4705], ["O", 0.0075, 0.0134, 0.4733], ["Nd", 0.1731, 0.6224, 0.5177], ["O", 0.7858, 0.1164, 0.7175], ["O", 0.7276, 0.2074, 0.8203], ["O", 0.593, 0.0073, 0.5598], ["Hf", 0.2632, 0.4276, 0.7133], ["Nd", 0.0007, 0.1821, 0.7266], ["O", 0.4031, 0.8029, 0.5757], ["O", 0.5236, 0.2962, 0.8709], ["O", 0.1081, 0.6251, 0.9779], ["O", 0.9862, 0.7277, 0.766], ["O", 0.2196, 0.2166, 0.8016], ["O", 0.2755, 0.4117, 0.6507], ["O", 0.134, 0.7528, 0.8312], ["Hf", 0.1157, 0.3661, 0.819], ["O", 0.894, 0.8363, 0.6896], ["O", 0.4612, 0.1872, 0.6425], ["O", 0.3666, 0.3722, 0.4418], ["O", 0.3485, 0.7734, 0.8872], ["Nd", 0.3487, 0.6148, 0.8382], ["O", 0.9644, 0.8161, 0.959], ["Hf", 0.7356, 0.7349, 0.6633], ["O", 0.9997, 0.0077, 0.7756], ["Nd", 0.7666, 0.8009, 0.7613], ["Nd", 0.7451, 0.0114, 0.5014], ["O", 0.1968, 0.0051, 0.9525], ["O", 0.052, 0.8564, 0.6241], ["O", 0.228, 0.7019, 0.6413], ["O", 0.7265, 0.1424, 0.6341], ["O", 0.1946, 0.8229, 0.7254], ["Hf", 0.5818, 0.1364, 0.8505], ["O", 0.2594, 0.2117, 0.8933], ["O", 0.6757, 0.7477, 0.8931], ["O", 0.7093, 0.6967, 0.4537], ["O", 0.6119, 0.1174, 0.9821], ["O", 0.5688, 0.421, 0.616], ["O", 0.7469, 0.5481, 0.9621], ["O", 0.6697, 0.8927, 0.6967], ["O", 0.0155, 0.2522, 0.8687], ["O", 0.2324, 0.0348, 0.5738], ["O", 0.0186, 0.6035, 0.6778], ["O", 0.3818, 0.8741, 0.9819], ["O", 0.3822, 0.8956, 0.436], ["Hf", 0.8962, 0.1804, 0.5993], ["O", 0.4037, 0.5603, 0.7066], ["Hf", 0.2401, 0.8612, 0.5991], ["O", 0.7771, 0.3225, 0.5767], ["O", 0.7685, 0.2196, 0.4789], ["Hf", 0.5879, 0.8351, 0.5813], ["Hf", 0.8328, 0.8619, 0.9048], ["O", 0.4999, 0.5478, 0.4734], ["Nd", 0.1496, 0.8218, 0.9033], ["O", 0.2349, 0.1745, 0.4674], ["Hf", 0.3298, 0.1302, 0.7528], ["Hf", 0.3002, 0.0917, 0.8437], ["Nd", 0.1973, 0.9897, 0.5023], ["Hf", 0.3741, 0.3665, 0.9053], ["O", 0.7447, 0.5072, 0.5227], ["O", 0.8631, 0.8504, 0.8346], ["O", 0.2593, 0.4378, 0.8575], ["O", 0.8806, 0.3829, 0.9878], ["Nd", 0.5188, 0.8824, 0.9144], ["O", 0.7505, 0.4829, 0.8834], ["O", 0.0353, 0.2408, 0.9576], ["O", 0.6989, 0.0017, 0.8737], ["O", 0.4713, 0.5285, 0.8933], ["O", 0.4572, 0.1329, 0.8048], ["O", 0.0226, 0.3056, 0.5823], ["Nd", 0.2594, 0.1438, 0.6405], ["Hf", 0.0963, 0.1335, 0.912], ["Hf", 0.7037, 0.4976, 0.5867], ["O", 0.5101, 0.5322, 0.7993], ["O", 0.9632, 0.1061, 0.6526], ["Hf", 0.0841, 0.7698, 0.678], ["O", 0.5561, 0.7416, 0.6437], ["O", 0.1971, 0.1187, 0.7101], ["Nd", 0.9227, 0.3932, 0.5195], ["O", 0.8536, 0.8812, 0.4372], ["O", 0.8835, 0.3817, 0.44], ["O", 0.1544, 0.0022, 0.8658], ["O", 0.8022, 0.6184, 0.6183], ["O", 0.0097, 0.5053, 0.8454], ["Hf", 0.121, 0.8711, 0.7798], ["O", 0.1741, 0.4803, 0.7699], ["Hf", 0.6285, 0.5897, 0.9171], ["O", 0.3114, 0.9446, 0.6497], ["O", 0.0802, 0.3693, 0.6994], ["O", 0.8067, 0.5977, 0.7975], ["Hf", 0.8052, 0.0037, 0.67]]}, "definitions": "The barrier for holes is the channel's valence edge less the insulator's, and that for electrons is the insulator's conduction edge less the channel's. By our own rule, the glass's valence edge passes over one filled level for every 20 anions, which in oxides usually puts it 0.2 to 0.7 eV under the highest, and with nitrogen can put it further. Its conduction edge passes over up to as many empty levels that are spread over fewer than ten atoms.", "run_times": ["r²SCAN and HSE06 on the channel's crystal in our DFT code (8 atoms): 26 s on 16 vCPUs (Intel Xeon).", "melt, quench and vibrations of the glass with PET-MAD, 6 runs (99 atoms): 936 to 2,551 s each on 4 vCPUs (AMD EPYC, Intel Xeon).", "r²SCAN relaxation of the glass in our DFT code, 6 runs (99 atoms): 188 to 785 s each on 16 vCPUs (AMD EPYC, Intel Xeon).", "levels of the glass in our DFT code, once with HSE06 and twice with dielectric-dependent PBE0, 6 runs (99 atoms): 411 to 823 s each on 16 vCPUs (AMD EPYC, Intel Xeon).", "melt and quench of the insulator on the channel with PET-MAD, 10 runs (214 atoms): 956 to 1,427 s each on 16 vCPUs (AMD EPYC).", "r²SCAN relaxation of the stack in our DFT code, 10 runs (214 atoms): 167 to 447 s each on 16 vCPUs (AMD EPYC, Intel Xeon)."]}